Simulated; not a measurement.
{"formula": "Y4MnSe7", "space_group": "Cm", "property": "band gap", "method": {"name": "HSE06, without phonons or spin–orbit coupling", "program": "dft", "known_error": "In our tests on eight chalcogenides of divalent manganese, HSE06 missed the measured gap by 0.3 eV on average, and was about 1 eV too narrow in the one oxide."}, "notes": ["Whether the gap is direct is judged in the zone of the magnetic cell, which is twice as large as the crystal's primitive cell and folds its bands.", "The remaining notes are on the crystal's structure and ground state.", "r²SCAN+rVV10 can choose the wrong magnetic order, or give one to a crystal that really has none."], "structure": {"cell": {"a": 13.043, "b": 3.947, "c": 11.974, "beta": 105.32}, "sites": [["Y", "2a", 0, 0, 0], ["Y", "2a", 0.121, 0, 0.4387], ["Y", "2a", 0.307, 0, 0.2], ["Y", "2a", 0.6928, 0, 0.794], ["Mn", "2a", 0.8901, 0, 0.5827], ["Se", "2a", 0.0354, 0, 0.7819], ["Se", "2a", 0.2757, 0, 0.6528], ["Se", "2a", 0.3383, 0, 0.9529], ["Se", "2a", 0.5096, 0, 0.5215], ["Se", "2a", 0.6612, 0, 0.0563], ["Se", "2a", 0.7516, 0, 0.3659], ["Se", "2a", 0.967, 0, 0.2224]], "relaxed_in": "r²SCAN+rVV10", "starting_structure": "a guess, made by putting other elements into another crystal's structure, and relaxing or resizing it with learned potentials"}, "values": {"band_gap_eV": 1.35, "gap_type": "indirect", "least_direct_gap_eV": 1.76}, "ground_state": {"method": "r²SCAN+rVV10", "program": "dft", "energy_above_hull_meV_per_atom": 22, "band_gap_eV": 0.96, "magnetic_order": "antiferromagnetic"}, "run_times": {"this_property": ["HSE06 single point with band energies (24 atoms, 18 k-points, bands at 7 k-points, spin-polarised): 2.5 min on 32 vCPUs (AMD EPYC).", "PBEsol+U single point (24 atoms, 6 k-points, spin-polarised): 23 s on 4 vCPUs (AMD EPYC).", "HSE06 single point (24 atoms, 18 k-points, spin-polarised): 75 s on 32 vCPUs (AMD EPYC).", "Together these used 2.0 vCPU-hours."]}}